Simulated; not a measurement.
{"formula": "LiBaScS3", "space_group": "Cmcm", "property": "orbital make-up of the electronic states", "method": {"name": "r²SCAN, with Löwdin's projections of the states", "program": "our DFT code", "known_error": "In our tests on 61 crystals, our DFT code and VASP agreed within 0.05 eV on a centre and 1 point on a share nine times in ten, but another choice of orbitals often changes a share by 10 to 60% of itself, and typically moves a centre by 0.1 eV, or by 0.3 for an early metal's d and 0.7 for a metal's p."}, "notes": ["Our DFT code projects the states on free atoms' orbitals, made orthogonal by Löwdin's method, and our own script averages over energy, so counts and shares are approximate.", "A shell's centre is the mean energy of the middle 80% of its filled states, over all its element's atoms, and its marks are the means around their 10% and 90% points. Its count includes its share of the bonds, so a formally empty shell has one too.", "Energies are from the valence-band top, and states are counted down to −17 eV. A shell may have gaps between its marks, so its centre is a mean and needn't be a level. Weight in a distant band can pull a mark far out, and the centre too.", "The shares of the highest filled and the lowest empty state are means over any states that are degenerate with them. Those within 0.3 eV can differ, since a flatter band nearby can outweigh that state.", "The rest of the states lies in shells that aren't named, such as most elements' outer s, or in no orbital, as between the atoms. Most metals' empty p shells aren't projected on, so their neighbours' counts and shares take in part of that weight.", "The empty d shell of Ba is projected on for the shares, and not for the counts.", "The d shells of Ba and Sc are wide enough to take in part of the neighbours' states, so their weight in the filled states can be too high.", "These states are calculated without spin–orbit coupling, which would split Ba 5p.", "The remaining notes are on the crystal's structure and ground state.", "The gap in r²SCAN is typically 20 to 30% too narrow, by our tests."], "values": {"filled_shells": {"Ba 5p": {"electrons_per_atom": 6.0, "centre_eV": -12.12, "lower_mark_eV": -12.9, "upper_mark_eV": -11.1}, "Sc 3d": {"electrons_per_atom": 1.6, "centre_eV": null, "lower_mark_eV": null, "upper_mark_eV": -1.1}, "S 3p": {"electrons_per_atom": 5.1, "centre_eV": -1.83, "lower_mark_eV": -3.1, "upper_mark_eV": -0.7}}, "shares_within_0.3_eV_of_the_valence_band_top_percent": {"S 3p": 94, "Ba 5d": 2, "Sc 3d": 1, "the rest": 2}, "shares_within_0.3_eV_of_the_conduction_band_bottom_percent": {"Sc 3d": 55, "Ba 5d": 34, "S 3p": 4, "the rest": 7}, "shares_of_the_highest_filled_state_percent": {"S 3p": 98, "the rest": 2}, "shares_of_the_lowest_empty_state_percent": {"Sc 3d": 53, "Ba 5d": 39, "S 3p": 1, "the rest": 7}}, "structure": {"cell": {"a": 3.965, "b": 13.385, "c": 9.836}, "sites": [["Li", "4c", 0, 0.4702, 0.25], ["Ba", "4c", 0, 0.7442, 0.25], ["Sc", "4a", 0, 0, 0], ["S", "4c", 0, 0.0616, 0.25], ["S", "8f", 0, 0.374, 0.0519]], "relaxed_in": "r²SCAN", "starting_structure": "a calculated one, made by putting other elements into a structure from the Materials Project or the Crystallography Open Database and relaxing it with the learned potential PET-OMat"}, "ground_state": {"method": "r²SCAN", "program": "our DFT code", "energy_above_hull_meV_per_atom": 3, "magnetic_order": "none"}, "notes_on_the_results": {"notes": ["Part of Sc 3d lies far down, among the s bands, which pull its lower mark down to −8.5 eV, and can pull its centre too, which comes out at −2.42 eV, so neither is given as a value.", "The highest energy at which Ba 5p holds most of the states is −11.76 eV, with no empty range between that and the next filled states."]}, "run_times": {"this_property": ["Our DFT code, r²SCAN single point with density of states, 2 runs (12 atoms, 147 k-points, 1,350-point k-mesh for the density of states): 26 to 34 s each on 16 vCPUs (Intel Xeon).", "Of these, the runs added for the analysis of the shells (methods run: r²SCAN) used 9.1 vCPU-minutes.", "Of these, the runs added for the analysis of the band edges (methods run: r²SCAN) used 6.9 vCPU-minutes.", "A calculation may also rest on runs that weren't added for it."]}}